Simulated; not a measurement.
{"title": "Selective deposition: HfCl₄ [hafnium tetrachloride] on a layer of the inhibitor pyridine on bare Pt(111)", "layer": {"each_molecule_binds_by": "pyridine → C₅H₄N* + ½ H₂", "molecules_in_the_full_cell": 7, "molecules_per_nm2": 4.2, "note": "The layer is taken as given here, whether or not it would form and last at a process's temperature."}, "notation": "A star marks what is bound to the surface, and an inhibitor's group is written as its formula in square brackets.", "series": [{"series": "Selective deposition: HfCl₄ [hafnium tetrachloride] on a layer of pyridine on each surface", "what_changes": "the surface"}, {"series": "Selective deposition: each precursor on a layer of pyridine on bare Pt(111)", "what_changes": "the precursor"}, {"series": "Selective deposition: HfCl₄ [hafnium tetrachloride] on a layer of each inhibitor on bare Pt(111)", "what_changes": "the inhibitor"}], "method": {"slab": "The slab was cut from the bulk crystal, with 4 atomic layers. The lowest 2 are held at the bulk's places. Its pattern was then repeated in a wider cell. Learned potentials proposed the layer's packing. For this record DFT relaxed all but the 50 held atoms of the slab's 170 (Pt₁₀₀C₃₅H₂₈N₇), in a periodic cell of 13.88 by 13.88 Å at 120° (1.67 nm²) that is 30 Å high. Those atoms and that height are the full layer's.", "dft": "Plane-wave PAW DFT, with a cutoff of 570 eV (around which the plane waves fade out), a 2×2 mesh of k-points shifted from Γ by 0.5 and 0.5 of a step, Gaussian smearing of 0.2 eV and a dipole correction. Each gas is one molecule in a box, at the same cutoff. Structures were converged on r²SCAN+rVV10's own forces, to 0.05 eV/Å, or at worst 0.1, unless a doubt says otherwise, by our optimiser, in which a learned potential only chooses the next point. Each energy is then a single point with a search for lower electronic states, magnetic ones included. The values in optB88-vdW and rev-vdW-DF2 are such single points on r²SCAN+rVV10's structures, and not those methods' own minima or saddles.", "search": "The structures were proposed by the potential PET-MAD (PET-MAD-S 1.6, learned from r²SCAN without spin), with D3(BJ) added. For binding, the whole precursor was dropped on the layer from up to 32 starts, and the lowest were briefly annealed with the layer. A reaction's own start counts as bound too, unless the potential's way in to it has a hump that would hinder it. A lower start behind such a hump is noted, or listed as a reaction if it binds by over 1.8 eV. Each search's energies count from the lowest, in DFT, of a few forms of the layer alone, among them any lower one that it had itself made. These reactions were searched, unless a note says otherwise: the sort that is fastest on the clean face and up to two others, at the roomiest places that the layer leaves, and the likeliest of a few sorts of attack on the inhibitor. For each, the precursor was lowered into the layer from up to 32 starts, held with its bonds half made, and annealed. The lowest structures were climbed to saddles, or scanned along those bonds. Where the top was low, the precursor was also drawn back out by stages, to look for a higher point on its way in. DFT then converged the best path's top and its products, but didn't follow the path between them. A saddle has a negative curvature in DFT along the reacting bonds, and may have soft unstable motions besides. Where none was reached, the top is a structure that springs held, without the springs' energy, which can lie above or below the true saddle. Where the way in has a top too, the values are for the one whose free energy at 500 K is estimated to be higher, and each rate takes whichever is higher by its own method and temperature. A second learned potential also annealed some of the best structures, and its structure is used where DFT found that clearly lower. A lower pose or path, or another reaction altogether, may exist.", "states": "All of these are r²SCAN+rVV10's, unless a key names another method. An atom's number is its place in the cell, and a bonded neighbour is any atom within about 1.3 times the sum of the covalent radii, which at a saddle can be a mere contact. Energies count from the surface before the step, with any arriving gas far away. The dipole is the whole cell's, and is positive where its positive end is on top. The room above a site is the mean distance to the inhibitors' nearest heavy atom from points 1.5, 3 and 4.5 Å above it, each counted up to 6 Å. Positions are those of the precursor and the atoms that hold it, with the vacuum along +z.", "rates": "Rates are by transition-state theory, from each named method's energies on r²SCAN+rVV10's structures, with a value for each temperature. The spread is the range of the methods' logarithms. rev-vdW-DF2 and optB88-vdW are close kin, so their agreement shows little. Gases are ideal, with their translation, rigid rotation, symmetry number and spin. Vibrations from the clean face are r²SCAN+rVV10's harmonic ones for the same sort of state without the inhibitor, so they leave out any entropy that crowding takes. Estimated vibrations come from a rule of ours, which turns a gas's rigid motions into soft vibrations and is fitted to calculated ones, so their prefactors are only typical ones. On 919 calculated states, most of them outside that fit, it misses the free energy's thermal part by 12% on average (about 13-fold in a rate at 280 °C), and by far more with bulky ligands, so it's shifted to match a like calculated state where there is one. Every site is taken to cover 0.2 nm², to match the calculated one, to ignore its neighbours and to trap each molecule that strikes it while it's empty. Desorption follows from that by detailed balance. “At once” marks a constant over kT/h, about 10¹³ s⁻¹, where this theory fails and no spread is given. A reaction's rate is how fast an unreacted site is converted for good, if that were its only reaction. A product can fall back until its by-product leaves, or until a further step uses it up, which is assumed to take a second. Only the time that a site spends unreacted is counted, so a rate can exceed that step's. The rate includes the wait for a molecule, so it can't exceed the collisions, and methods that all reach that limit may still differ on the barrier. Tunnelling, other conformers and a weakly bound molecule's free gliding are left out, so the spread isn't the whole error. These are single steps on an ideal face, and not rates of growth."}, "known_errors": ["This method's transition states missed our check against measurements: r²SCAN+rVV10 put 18 of 19, mostly of small molecules on silicon and metals, lower against the gas than experiments do, and was off by 0.38 eV on average (76% of their mean size, or 3.7 decades in a rate at 250 °C), and rev-vdW-DF2 by 0.30 eV (59%). A second check judged r²SCAN+rVV10's mean errors by pass marks that we fixed beforehand. Its measurements are mostly of small molecules, and its desorptions mostly of weakly bound ones, near 200 K. The 55 free-energy barriers to desorption from metals were 22% off, mostly too high, which passes, but is no better than guessing one value for all (rev-vdW-DF2 was 30% off, mostly too low, and misses). Without Au and Ag r²SCAN+rVV10's error is 32%, which would miss. The 31 on bare oxides and graphite were 18% off, which passes (rev-vdW-DF2 was 29% off, and misses). The 20 prefactors of desorption were 1.5 decades off, mostly too high, which only just passes, but is no better than guessing one value for all. The 16 free-energy barriers to a first reaction on metals were 26% off, mostly too low, which misses (rev-vdW-DF2 was 26% off, mostly too low, and misses). The 14 free-energy barriers to a layer's decomposition on metals were 51% off, mostly too high, which misses, and is no better than guessing one value for all (rev-vdW-DF2 was 50% off, and misses). The worst was four times too high, in a perfect layer that left its fragments no free site, and 3 more layers gave no value. The 10 chances that a precursor reacts at a collision were 4.2 decades off, too high in 8, which misses, and is no better than guessing one value for all (rev-vdW-DF2 was 4.0 decades off, too high in 8, and misses). About half of those references are our estimates from the dose that saturates a face, whereas the calculation is for its best site. The 12 chances that H₂ or CH₄ reacts at a collision with a metal were 1.6 decades off, too high in 12, which passes (rev-vdW-DF2 was 1.0 decades off, too high in 10, and passes). The 43 full layers' densities were 27% off, which misses. On metals the outcome was right for 42 of 43 molecules that react on heating, and 18 of 27 that leave whole, which misses. Another 5 of its slowest cases hadn't ended. No rate was checked for a precursor of Mo, Ru or Hf, on a native oxide, or for any precursor on a layer.", "The layer is one packing in a small periodic cell, on an ideal slab, and a missing molecule repeats in every cell. A real layer has a range of gaps, and boundaries and dirt, and can spread aside to make room. A co-reactant can also change it, as by hydrolysing a silane's remaining ligands. So these numbers don't say whether a real film grows. No barrier in a layer has been checked against a measurement.", "Forty cases on layers were searched again, from another seed and with twice the effort. In r²SCAN+rVV10, 76 bound states moved by 0.06 eV on average (5% of the binding), and three were lower by 0.2 to 0.9 eV. 126 reactions' tops moved by 0.15 eV (13% of their mean distance from the gas's level): 12 were lower by 0.2 to 1.3 eV, and 14 higher by 0.2 to 1.0. So the fastest rate at 250 °C moved over a hundredfold on 17 of 75 faces. Both searches share their potentials and their rules for sites, and can miss the same path.", "Outside the rates, energies are electronic ones, extrapolated to no smearing, with no zero-point, thermal or entropy terms and no spin–orbit coupling. They hold for this slab and coverage, and the slab's size wasn't varied for this case.", "These are calculated steps on ideal slabs, and no forecast of whether or where a film grows, even where the methods agree. A rule that we built on such steps called 22 of 50 published cases of selective deposition rightly (44%), where always saying “no selectivity” gets 25."], "on_the_full_layer": {"the_layer_alone": {"room_above_the_roomiest_site_Å": 2.8, "work_function_eV": 2.72, "dipole_e_Å": 2.88}, "binding": {"value": {"quantity": "adsorption energy of the whole precursor, which is negative where it binds", "eV": {"r²SCAN+rVV10": -0.6, "optB88-vdW": -0.61, "rev-vdW-DF2": -0.41}, "agreement": "The slab's 3 methods with dispersion agree on the sign, and span 0.20 eV, or 33% of r²SCAN+rVV10's value."}, "held_by": "bonding of its Hf to an inhibitor's C", "shortest_distances_Å": {"its Hf to an inhibitor's C": 2.67}, "height_of_its_Hf_above_the_undisturbed_layer's_highest_heavy_atom_Å": 1.8, "bader_charge_of_the_bound_molecule_e": -0.1}, "reactions": [{"sort": "scission of its Hf–Cl bond", "equation": "HfCl₄ → HfCl₃* + Cl*", "outcome": "DFT converged a saddle, which in the learned potential leads from the whole precursor to the products.", "doubts": ["Some of these results are doubtful; see the notes after them."], "values": [{"quantity": "energy of the saddle, from the layer and the gas apart", "eV": {"r²SCAN+rVV10": 0.92, "optB88-vdW": 1.23, "rev-vdW-DF2": 1.36}, "agreement": "The slab's 3 methods with dispersion agree on the sign, and span 0.44 eV, or 48% of r²SCAN+rVV10's value."}, {"quantity": "barrier, from the bound precursor to the saddle", "eV": {"r²SCAN+rVV10": 1.52, "optB88-vdW": 1.83, "rev-vdW-DF2": 1.77}, "agreement": "The slab's 3 methods with dispersion span 0.31 eV, or 20% of r²SCAN+rVV10's value."}, {"quantity": "that top less the same reaction's on the clean face, each from its own reactants apart, in its own cell and at its own best site, which needn't be the same one", "eV": {"r²SCAN+rVV10": 2.61, "optB88-vdW": 2.45, "rev-vdW-DF2": 2.56}, "agreement": "The slab's 3 methods with dispersion agree on the sign, and span 0.16 eV, or 6% of r²SCAN+rVV10's value."}, {"quantity": "reaction energy with all the products on the surface, from the layer and the gas apart", "eV": {"r²SCAN+rVV10": 0.92, "optB88-vdW": 1.23, "rev-vdW-DF2": 1.36}, "agreement": "The slab's 3 methods with dispersion agree on the sign, and span 0.44 eV, or 48% of r²SCAN+rVV10's value."}], "states": [{"state": "the reaction's top", "energy_eV": 0.92, "lengths_Å": {"Hf171–Cl172": 3.2, "Cl172–Pt99": 2.48}, "height_of_its_Hf_above_the_undisturbed_layer's_highest_heavy_atom_Å": -1.9, "bonded_neighbours_Å": {"Pt99": "Cl172 2.48, 9 Pt at 2.69 to 2.91, Hf171 3.10", "Hf171": "Cl173 2.37, Cl174 2.39, Cl175 2.40, N134 2.57, Pt97 2.57, Pt99 3.10, Pt79 3.15", "Cl172": "Pt98 2.39, Pt99 2.48"}, "bader_charges_e": {"Pt99": -0.06, "Hf171": 2.32, "Cl172": -0.41}, "work_function_eV": 3.37, "dipole_e_Å": 2.28}, {"state": "the products on the surface", "energy_eV": 0.92, "lengths_Å": {"Hf171–Cl172": 3.3, "Cl172–Pt99": 2.48}, "height_of_its_Hf_above_the_undisturbed_layer's_highest_heavy_atom_Å": -1.9, "bonded_neighbours_Å": {"Pt99": "Cl172 2.48, 9 Pt at 2.70 to 2.90, Hf171 3.14", "Hf171": "Cl173 2.38, Cl174 2.39, Cl175 2.40, N134 2.49, Pt97 2.56, Pt79 3.12, Pt99 3.14", "Cl172": "Pt98 2.37, Pt99 2.48"}, "bader_charges_e": {"Pt99": -0.05, "Hf171": 2.32, "Cl172": -0.4}, "work_function_eV": 3.37, "dipole_e_Å": 2.28}], "positions_Å": {"the reaction's top": "Pt79 -4.08 13.46 12.99; Pt97 -6.93 13.60 12.95; Pt98 -6.92 8.75 12.72; Pt99 -5.52 11.18 12.92; N134 -4.03 14.39 14.86; Hf171 -6.15 13.02 15.33; Cl172 -6.53 9.90 14.78; Cl173 -8.02 12.00 16.37; Cl174 -6.64 14.95 16.64; Cl175 -4.87 11.80 16.96"}, "notes_on_the_results": {"doubts": ["The search moved inhibitors by up to 2.1 Å across the face, and the energies include that. No barrier to those moves was calculated, so the layer may block more than this shows."]}}, {"sort": "an attack at the N that anchors the inhibitor, with a ligand going to the face's Pt", "equation": "[C₅H₄N]* + HfCl₄ → Cl* + [C₅H₄N]HfCl₃*", "outcome": "Its products didn't keep their bonds as DFT relaxed them."}], "rates": {"celsius": [150, 250, 350], "gas_pressure_Pa": 10, "log10_collisions_with_a_site_per_second": [4.2, 4.1, 4.1], "the_whole_molecule": {"vibrations": "estimated", "entropy_of_adsorption_J_per_mol_K_at_250_C_and_1_bar": -178, "desorption": {"log10_prefactor_per_second_at_250_C": 17.2, "arrhenius_activation_energy_eV_at_250_C": {"r²SCAN+rVV10": 0.54, "optB88-vdW": 0.54}, "log10_rate_constant_per_second": {"r²SCAN+rVV10": [10.8, 12.0, 12.8], "rev-vdW-DF2": ["at once", "at once", "at once"], "optB88-vdW": [10.7, 11.9, 12.8]}}, "log10_share_of_sites_taken_if_it_did_not_react": {"r²SCAN+rVV10": [-6.6, -7.9, -8.8], "rev-vdW-DF2": [-8.9, -9.7, -10.3], "optB88-vdW": [-6.5, -7.8, -8.7], "spread": [2.4, 1.9, 1.6]}}, "reactions": [{"equation": "HfCl₄ → HfCl₃* + Cl*", "note": "By r²SCAN+rVV10 at 150 °C its product mostly falls back, so its rate rests on the assumed further step, and would be higher if that is quicker.", "vibrations": "from the clean face and estimated", "over_its_transition_state_from_the_bound_molecule": {"log10_prefactor_per_second_at_250_C": 13.1, "arrhenius_activation_energy_eV_at_250_C": {"r²SCAN+rVV10": 1.57, "rev-vdW-DF2": 1.81, "optB88-vdW": 1.88}, "log10_rate_constant_per_second": {"r²SCAN+rVV10": [-5.5, -2.0, 0.5], "rev-vdW-DF2": [-8.5, -4.3, -1.5], "optB88-vdW": [-9.3, -5.0, -2.1], "spread": [3.8, 3.0, 2.6]}}, "log10_reverse_rate_constant_per_second": {"r²SCAN+rVV10": [12.1, 12.1, 12.1], "rev-vdW-DF2": [12.2, 12.2, 12.1], "optB88-vdW": [12.2, 12.2, 12.2], "spread": [0.1, 0.1, 0.1]}, "log10_rate_of_first_reaching_its_product_per_site_per_second": {"r²SCAN+rVV10": [-12.1, -9.9, -8.3], "rev-vdW-DF2": [-17.3, -14.1, -11.8], "optB88-vdW": [-15.8, -12.8, -10.8], "spread": [5.2, 4.2, 3.5]}, "log10_rate_per_site_per_second": {"r²SCAN+rVV10": [-24.2, -22.0, -20.4], "rev-vdW-DF2": [-29.5, -26.2, -24.0], "optB88-vdW": [-28.0, -25.0, -22.9], "spread": [5.3, 4.2, 3.6]}}]}}, "on_the_layer_with_one_molecule_missing": {"the_layer_alone": {"room_above_the_roomiest_site_Å": 3.0, "work_function_eV": 2.88, "dipole_e_Å": 2.73}, "binding": {"doubts": ["Some of these results are doubtful; see the notes after them."], "value": {"quantity": "adsorption energy of the whole precursor, which is negative where it binds", "eV": {"r²SCAN+rVV10": -0.92, "optB88-vdW": -0.92, "rev-vdW-DF2": -0.69}, "agreement": "The slab's 3 methods with dispersion agree on the sign, and span 0.23 eV, or 25% of r²SCAN+rVV10's value."}, "held_by": "bonding of its Hf to an inhibitor's C", "shortest_distances_Å": {"its Hf to an inhibitor's C": 2.64}, "height_of_its_Hf_above_the_undisturbed_layer's_highest_heavy_atom_Å": 1.1, "bader_charge_of_the_bound_molecule_e": -0.15, "notes_on_the_results": {"doubts": ["The whole precursor also has a lower state between the inhibitors. In r²SCAN+rVV10 it lies at -1.65 eV from the gas, and a held structure on that way in at -0.60. The rates don't wait in it, and so may be too high where it's cool."]}}, "reactions": [{"sort": "scission of its Hf–Cl bond", "equation": "HfCl₄ → HfCl₃* + Cl*"}, {"sort": "an attack at the N that anchors the inhibitor, with a ligand going to the face's Pt", "equation": "[C₅H₄N]* + HfCl₄ → Cl* + [C₅H₄N]HfCl₃*", "outcome": "Its products didn't keep their bonds as DFT relaxed them."}], "rates": {"celsius": [150, 250, 350], "gas_pressure_Pa": 10, "log10_collisions_with_a_site_per_second": [4.2, 4.1, 4.1], "the_whole_molecule": {"vibrations": "estimated", "entropy_of_adsorption_J_per_mol_K_at_250_C_and_1_bar": -178, "desorption": {"log10_prefactor_per_second_at_250_C": 17.2, "arrhenius_activation_energy_eV_at_250_C": {"r²SCAN+rVV10": 0.85, "rev-vdW-DF2": 0.63, "optB88-vdW": 0.85}, "log10_rate_constant_per_second": {"r²SCAN+rVV10": [7.0, 9.0, 10.3], "rev-vdW-DF2": [9.7, 11.1, 12.1], "optB88-vdW": [7.0, 8.9, 10.3], "spread": [2.7, 2.2, 1.8]}}, "log10_share_of_sites_taken_if_it_did_not_react": {"r²SCAN+rVV10": [-2.8, -4.8, -6.2], "rev-vdW-DF2": [-5.5, -7.0, -8.0], "optB88-vdW": [-2.8, -4.8, -6.2], "spread": [2.7, 2.2, 1.8]}}, "reactions": [{"equation": "HfCl₄ → HfCl₃* + Cl*"}]}}, "run_times": ["annealing of the layer with the learned potential PET-MAD and D3(BJ), 2 runs (160 to 170 atoms): 593 to 614 s each on 16 vCPUs (AMD EPYC).", "search for the precursor's poses on the layer with the learned potential PET-MAD and D3(BJ), 2 runs (165 to 175 atoms): 668 to 1,053 s each on 16 vCPUs (AMD EPYC).", "search for the precursor's reaction in the layer with the learned potential PET-MAD and D3(BJ), 4 runs (165 to 175 atoms): 3,216 to 4,971 s each on 16 vCPUs (AMD EPYC, Intel Xeon).", "r²SCAN+rVV10 relaxation of a molecule in the DFT code, with the learned potential PET-MAD choosing the steps (5 atoms): 39 s on 8 vCPUs (AMD EPYC).", "r²SCAN+rVV10 single point of a molecule in the DFT code, with a search for lower electronic states (5 atoms): 42 s on 8 vCPUs (AMD EPYC).", "r²SCAN+rVV10 relaxation, with the learned potential PET-MAD choosing the steps, 16 runs (160 to 175 atoms): 149 to 1,916 s each on 16 vCPUs (AMD EPYC, Intel Xeon).", "anneals by molecular dynamics, and relaxations with a learned potential, and not DFT, 8 runs (165 to 175 atoms): 164 to 192 s each on one shared H100.", "a run of the DFT code that needed more memory, 4 runs (165 to 175 atoms): 1,251 to 2,174 s each on 16 vCPUs (AMD EPYC, Intel Xeon).", "r²SCAN+rVV10 single point, with a search for lower electronic states, 4 runs (165 to 175 atoms): 1,055 to 4,067 s each on 32 vCPUs (AMD EPYC, Intel Xeon).", "r²SCAN+rVV10 single point, with a search for lower electronic states, 8 runs (160 to 170 atoms): 2,385 to 8,340 s each on 16 vCPUs (AMD EPYC, Intel Xeon).", "r²SCAN+rVV10 search for a saddle in the DFT code, with the learned potential PET-MAD choosing the steps, 5 runs (165 to 175 atoms): 465 to 7,075 s each on 16 vCPUs (AMD EPYC, Intel Xeon).", "rev-vdW-DF2 single point, with a search for lower electronic states, 12 runs (160 to 175 atoms): 1,093 to 3,878 s each on 16 vCPUs (AMD EPYC, Intel Xeon).", "optB88-vdW single point, with a search for lower electronic states, 12 runs (160 to 175 atoms): 1,087 to 3,298 s each on 16 vCPUs (AMD EPYC, Intel Xeon).", "rev-vdW-DF2 single point of a molecule in the DFT code, with a search for lower electronic states (5 atoms): 55 s on 8 vCPUs (Intel Xeon).", "optB88-vdW single point of a molecule in the DFT code, with a search for lower electronic states (5 atoms): 61 s on 8 vCPUs (Intel Xeon).", "r²SCAN+rVV10 held relaxation, with the learned potential PET-MAD choosing the steps (165 atoms): 349 s on 16 vCPUs (AMD EPYC)."]}